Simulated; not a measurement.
{"formula": "ScGaAl2S6", "space_group": "C2/c", "property": "Bader charges", "method": {"name": "r²SCAN, with Bader's analysis of the density", "program": "our DFT code", "known_error": "In our tests on over 100 crystals, our DFT code's and VASP's mean charges of an element differed by 0.01 e in the median, and by about 0.3 e at most, in perchlorates, where our DFT code's match a calculation with all the electrons."}, "notes": ["Sites are numbered by element in the order of the structure's list, and are given only where an element's atoms differ by 0.05 e or more.", "A Bader charge is not an oxidation state: in a salt it's usually smaller, and in an alloy it also counts how the atoms share the space.", "Our own script averages the atoms' charges, and gives any maximum of the density on a bond between two like atoms of a non-metal or metalloid to those atoms.", "The remaining notes are on the crystal's structure and ground state.", "The gap in r²SCAN is typically 20 to 30% too narrow, by our tests."], "structure": {"cell": {"a": 11.89, "b": 11.09, "c": 6.286, "beta": 101.58}, "sites": [["Sc", "4e", 0, 0.0923, 0.25], ["Ga", "4e", 0, 0.7228, 0.25], ["Al", "8f", 0.1858, 0.4107, 0.2947], ["S", "8f", 0.1177, 0.0922, 0.6374], ["S", "8f", 0.1197, 0.2481, 0.0962], ["S", "8f", 0.1327, 0.4158, 0.6201]], "relaxed_in": "r²SCAN", "starting_structure": "a calculated one from the Alexandria database"}, "values": {"mean_charges_e": {"Sc": 1.9, "Ga": 1.43, "Al": 2.35, "S": -1.34}, "charges_of_unlike_sites_e": {"S1": -1.34, "S2": -1.24, "S3": -1.44}, "mean_basin_volumes_Å3": {"Sc": 10.1, "Ga": 10.7, "Al": 5.3, "S": 28.6}}, "ground_state": {"method": "r²SCAN", "program": "our DFT code", "energy_above_hull_meV_per_atom": 89, "magnetic_order": "none"}, "run_times": {"this_property": ["Our DFT code, r²SCAN single point with Bader charges (20 atoms, 108 k-points): 11 s on 16 vCPUs (AMD EPYC)."]}}